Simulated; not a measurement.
{"formula": "Ni2ZrAl", "space_group": "Fm-3m", "property": "relaxed structure and ground state", "method": {"name": "r²SCAN+rVV10", "program": "dft", "in_general": "The crystal is relaxed with density functional theory in a plane-wave PAW code, using r²SCAN+rVV10, with spin. That is r²SCAN, a meta-GGA functional, with the nonlocal rVV10 term for dispersion forces. DFT starts from a learned potential's guess (PET-MAD or PET-OMat) where that lies near the starting structure, and from the starting structure too where the guess goes far. A few collinear magnetic orders are tried wherever a moment survives, and the relaxation keeps the starting symmetry unless such an order lowers it. All this is at 0 K, for perfectly ordered crystals, without zero-point energy, spin–orbit coupling or a Hubbard U."}, "values": {"volume_Å3_per_atom": 13.96, "density_g_per_cm3": 7.0, "formation_energy_eV_per_atom": -0.603, "cohesive_energy_eV_per_atom": 5.49, "band_gap_eV": 0.0, "magnetic_order": "none"}, "structure": {"cell": {"a": 6.068}, "sites": [["Ni", "8c", 0.25, 0.25, 0.25], ["Zr", "4a", 0, 0, 0], ["Al", "4b", 0.5, 0.5, 0.5]], "relaxed_in": "r²SCAN+rVV10", "starting_structure": "a calculated one from the Materials Project", "before_relaxation": {"space_group": "Fm-3m", "cell": {"a": 6.08}, "sites": [["Ni", "8c", 0.25, 0.25, 0.25], ["Zr", "4a", 0, 0, 0], ["Al", "4b", 0.5, 0.5, 0.5]]}}, "notes_on_the_results": {"notes": ["Relaxed Ni₂ZrAl: space group Fm-3m, 4 atoms in the primitive cell, 13.96 Å³ per atom, 7.00 g/cm³", "Neighbours: Ni has 4 Zr at 2.63 Å, 4 Al at 2.63 Å and 6 Ni at 3.03 Å. Zr has 8 Ni at 2.63 Å and 6 Al at 3.03 Å. Al has 8 Ni at 2.63 Å and 6 Zr at 3.03 Å.", "Formation energy: −0.603 eV per atom, from ferromagnetic fcc Ni (space group Fm-3m), ω-Zr (space group P6/mmm, lower in r²SCAN+rVV10 than its usual form) and fcc Al (space group Fm-3m).", "Cohesive energy: 5.49 eV per atom, from free atoms. The elements' own are Ni 4.91, Zr 5.98, Al 3.74. The calculated values leave out spin–orbit coupling, which lowers the cohesive energy of this crystal by 0.07 eV per atom, to 5.42. That estimate has only the changes in the elements' own cohesive energies.", "Magnetism: no moments. No lower state came from starting with parallel or opposed spins.", "Band gap (r²SCAN+rVV10): none, so it is a metal. The density of states at the Fermi level, averaged over about 0.1 eV, is 0.78 per eV per atom."]}, "run_times": {"this_calculation": ["r²SCAN+rVV10 single point, 15 runs: from 4 s (4 atoms, 8×8×8 k-mesh, spin-polarised, light settings) to 10 s (8 atoms, 256 k-points, spin-polarised, light settings) on 4 vCPUs (AMD EPYC), summing to 96 s.", "r²SCAN+rVV10 relaxation (4 atoms, 9×9×9 k-mesh, 4 steps): 5 s on 4 vCPUs (AMD EPYC).", "r²SCAN+rVV10 relaxation (4 atoms, 16×16×16 k-mesh, 4 steps): 6 s on 16 vCPUs (Intel Xeon).", "r²SCAN+rVV10 single point with band energies (4 atoms, 9×9×9 k-mesh, bands at 132 k-points): 5 s on 4 vCPUs (AMD EPYC).", "Together these used 8.7 vCPU-minutes."]}}